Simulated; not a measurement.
{"formula": "VP4O12", "space_group": "C2/c", "property": "effective masses", "method": {"name": "r²SCAN+U without spin–orbit coupling or phonons, as the bare bands' conductivity masses, averaged over each edge's carriers at 300 K", "program": "The DFT code and BoltzTraP2 26.3.1"}, "notes": ["A carrier's mass is the harmonic mean over directions.", "The distance to the next band is the least at one k-point, among the states within 0.1 eV of the edge.", "The moments are held in their order, which a real crystal may have lost at 300 K. Another order, even of nearly the same energy, can halve or double a heavy mass.", "Values are capped at 50 mₑ. A heavier mass is only rough, and the interpolation's noise can make it far too light.", "These masses can depend strongly on the U, and with the same U two codes differed by a quarter in one of our tests. Real carriers in such a crystal may hop as small polarons, which are left out.", "Coordinates of k are in the reciprocal axes of the conventional cell.", "The remaining notes are on the crystal's structure and ground state.", "r²SCAN+U can choose the wrong magnetic order, or give one to a crystal that really has none.", "A U can give moments to a compound with one d electron that really has none, as it does the metal SrVO₃, and VO₂, whose ions really pair."], "caution": "Some of these results are doubtful; see the notes after them.", "structure": {"cell": {"a": 9.256, "b": 13.602, "c": 7.478, "beta": 112.52}, "sites": [["V", "4e", 0, 0.1365, 0.25], ["P", "8f", 0.051, 0.3374, 0.0919], ["P", "8f", 0.1376, 0.0787, 0.6992], ["O", "4e", 0, 0.391, 0.25], ["O", "4e", 0, 0.8743, 0.25], ["O", "8f", -0.063, 0.3467, 0.8961], ["O", "8f", 0.1196, 0.031, 0.1905], ["O", "8f", 0.1072, 0.2341, 0.179], ["O", "8f", 0.144, 0.1259, 0.5211], ["O", "8f", 0.2121, 0.3933, 0.1213]], "relaxed_in": "r²SCAN+U (U = 1 eV on V)", "starting_structure": "a calculated one from the Materials Project"}, "values": {"electron_mass_mₑ": "over 50", "electron_masses_by_direction_mₑ": {"at 3° from c": "over 50", "along b": "over 50", "at 3° from the normal to the bc plane": "over 50"}, "electron_density_of_states_mass_mₑ": 29, "effective_density_of_conduction_states_at_300_K_per_cm3": 4e+21, "conduction_bottom_at": "Γ", "distance_to_the_next_conduction_band_of_its_spin_eV": 0.0, "hole_mass_mₑ": 21, "hole_masses_by_direction_mₑ": {"along c": 7.3, "along b": "over 50", "normal to the bc plane": "over 50"}, "hole_density_of_states_mass_mₑ": 16, "effective_density_of_valence_states_at_300_K_per_cm3": 1.6e+21, "valence_top_at": "zone-boundary point k = (0, 1, 0.5)", "distance_to_the_next_valence_band_of_its_spin_eV": 0.14}, "ground_state": {"method": "r²SCAN+U", "program": "dft", "energy_above_hull_meV_per_atom": 29, "magnetic_order": "antiferromagnetic", "kind_of_order_is_decided_in_this_method": false}, "notes_on_the_results": {"notes": ["Electrons, whose edge lies at Γ: 120 mₑ at 3° from c, 140 along b and 340 at 3° from the normal to the bc plane, with a harmonic mean of 160. Their density-of-states mass, with all bands and valleys, is 29.2 mₑ. At the edge's own wavevector, the next band of its spin lies 0.01 eV higher. Among the states within 0.1 eV of the edge, that vertical distance falls to zero.", "Holes, whose edge lies at the zone-boundary point k = (0, 1, 0.5): 7.33 mₑ along c, 160 along b and 310 normal to the bc plane, with a harmonic mean of 20.6. Their density-of-states mass, with all bands and valleys, is 15.7 mₑ. At the edge's own wavevector, the next band of its spin lies 0.73 eV lower. Among the states within 0.1 eV of the edge, that vertical distance falls to about 0.14 eV.", "HSE06 puts the valence top at Γ, so the holes' masses may differ from these.", "The gap of these bands, 1.44 eV, is well under HSE06's, 2.90, but HSE06 can overstate the gaps of such compounds, so either may be the nearer.", "The remaining notes are on the crystal's structure and ground state.", "The crystal's relaxation moved far from the starting structure.", "Another structure of this formula, one from the Materials Project in space group Pbcn, lies 10 meV per atom below the crystal.", "The magnetic order is undecided, since the lowest states are too close to rank with confidence.", "The gap depends on the order: in r²SCAN+U and on the same k-points, another state, with a net moment of 1.0 μB per formula unit, has a gap that is 0.15 eV narrower."], "on_the_method": {"known_error": "We have no test on magnets or on bands as narrow as its electrons' and holes', whose masses depend strongly on the functional and the U, and whose real carriers often hop as small polarons."}}, "run_times": {"this_property": ["r²SCAN+U single point with band energies, 5 runs (34 atoms, 96 k-points, spin-polarised): from 33 s (bands at 2 k-points) to 3.4 min (bands at 320 k-points) on 16 vCPUs, summing to 9.7 min.", "BoltzTraP2, band interpolation and Boltzmann transport (34 atoms, 10 bands, 190 irreducible k-points): 5 s on 4 vCPUs (AMD EPYC).", "Together these used 2.6 vCPU-hours."]}}